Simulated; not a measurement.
{"formula": "SrF2", "space_group": "P-62m", "property": "phonon spectrum", "method": {"name": "harmonic phonons by finite displacements in r²SCAN", "program": "The DFT code for the forces and phonopy 4.13 for the interpolation, with our own scripts for the force constants and sums", "known_error": "In our tests of r²SCAN on insulators without moments, the highest optical frequency at Γ, without any longitudinal shift, was typically 1.3% from the measured one (91 crystals) and the entropy at 298 K 1.2% (62), with nine in ten within about 6 and 4%, but one soft polar mode was 30% too low."}, "notes": ["The force constants are from frozen waves at 6 distinct wavevectors, on a superlattice that is at least 12 Å across.", "The LO–TO splitting is from Born charges and ε∞ found by perturbation theory with r²SCAN.", "The optical frequencies at Γ are without the shift of the longitudinal modes.", "The sums over the modes are given whether or not the crystal survives to each temperature, and leave out anharmonicity and thermal expansion.", "An instability between the calculated wavevectors could be missed, as could a weak one to a uniform strain.", "The Debye temperature is that of a Debye spectrum with the same mean frequency, and can lie far from the usual one, which rests on the sound waves.", "The dispersion's lines are in the reciprocal axes of the conventional cell, and run from Γ up to the wave that doubles the primitive cell. A point with * is interpolated, which is least sure for the lowest branches, and can make a real mode imaginary. At ζ = 0 the longitudinal modes have their shift for that direction.", "The remaining notes are on the crystal's structure and ground state.", "The gap of a halide in r²SCAN is typically 25 to 35% too narrow, by our tests."], "values": {"has_imaginary_modes": false, "highest_frequency_cm-1": 415, "optical_frequencies_at_gamma_cm-1": [64, 99, 145, 145, 164, 164, 189, 189, 193, 195, 201, 201, 208, 235, 235, 254, 254, 288, 309, 309, 315, 315, 325, 392], "highest_longitudinal_frequency_at_gamma_cm-1": 415, "frequencies_at_zone_boundary_cm-1": {"M": [61, 64, 88, 91, 96, 98, 128, 143, 163, 176, 185, 189, 191, 199, 200, 222, 262, 262, 271, 279, 281, 282, 306, 326, 363, 380, 411], "L": [86, 92, 106, 107, 125, 136, 141, 149, 158, 171, 184, 188, 190, 190, 206, 208, 213, 246, 276, 286, 290, 295, 319, 342, 343, 351, 357], "A": [94, 94, 101, 101, 126, 135, 135, 156, 156, 170, 189, 189, 199, 203, 209, 209, 224, 275, 281, 288, 288, 301, 301, 326, 330, 330, 374]}, "dispersion_cm-1": {"(ζ, 0, 0)": {"ζ = 0": [0, 0, 0, 64, 99, 145, 157, 164, 176, 189, 193, 195, 201, 201, 203, 208, 235, 254, 254, 280, 288, 309, 313, 315, 325, 392, 415], "ζ = 1/4*": [41, 45, 65, 77, 99, 123, 137, 148, 173, 186, 187, 193, 196, 199, 201, 221, 247, 258, 261, 279, 285, 297, 306, 322, 346, 388, 413], "ζ = 1/2": [61, 64, 88, 91, 96, 98, 128, 143, 163, 176, 185, 189, 191, 199, 200, 222, 262, 262, 271, 279, 281, 282, 306, 326, 363, 380, 411]}, "(ζ, ζ, 0)": {"ζ = 0": [0, 0, 0, 64, 99, 145, 157, 164, 176, 189, 193, 195, 201, 201, 203, 208, 235, 254, 254, 280, 288, 309, 313, 315, 325, 392, 415], "ζ = 1/3*": [65, 65, 65, 86, 86, 98, 145, 165, 165, 172, 181, 181, 188, 188, 201, 243, 243, 268, 268, 278, 282, 282, 318, 318, 373, 373, 410], "ζ = 1/2": [61, 64, 88, 91, 96, 98, 128, 143, 163, 176, 185, 189, 191, 199, 200, 222, 262, 262, 271, 279, 281, 282, 306, 326, 363, 380, 411]}, "(0, 0, ζ)": {"ζ = 0": [0, 0, 0, 64, 119, 145, 145, 164, 164, 189, 189, 193, 201, 201, 208, 235, 235, 254, 254, 276, 309, 309, 315, 315, 325, 380, 392], "ζ = 1/4": [61, 61, 100, 111, 130, 130, 145, 145, 166, 166, 166, 197, 205, 205, 213, 213, 215, 273, 279, 279, 303, 303, 304, 323, 323, 358, 385], "ζ = 1/2": [94, 94, 101, 101, 126, 135, 135, 156, 156, 170, 189, 189, 199, 203, 209, 209, 224, 275, 281, 288, 288, 301, 301, 326, 330, 330, 374]}}, "density_of_states": {"bin_width_cm-1": 25, "percent_of_modes": [0, 1, 4, 8, 7, 9, 8, 16, 9, 5, 4, 11, 7, 4, 5, 3, 1]}, "mean_frequency_cm-1": 213, "mean_frequency_by_element_cm-1": {"Sr": 146, "F": 246}, "debye_temperature_of_the_mean_frequency_K": 408, "widest_gap_cm-1": 0, "zero_point_energy_meV_per_atom": 39.5, "vibrational_free_energy_meV_per_atom": {"50 K": 39, "100 K": 37, "200 K": 22, "298 K": -2, "600 K": -119, "1000 K": -332}, "vibrational_entropy_J_per_K_mol_atoms": {"50 K": 2.0, "100 K": 7.9, "200 K": 19.6, "298 K": 28.2, "600 K": 44.7, "1000 K": 57.2}, "isochoric_heat_capacity_J_per_K_mol_atoms": {"50 K": 4.8, "100 K": 12.8, "200 K": 20.2, "298 K": 22.6, "600 K": 24.3, "1000 K": 24.7}, "isochoric_specific_heat_at_298_K_J_per_g_K": 0.54, "mean_on_site_force_constant_N_per_m": {"Sr": 136, "F": 75}, "rms_displacement_along_one_axis_at_298_K_Å": {"Sr": 0.087, "F": 0.106}, "rms_displacement_along_one_axis_at_0_K_Å": {"Sr": 0.04, "F": 0.065}, "rms_displacement_by_axis_at_298_K_Å": {"Sr": {"c": 0.09, "perpendicular to c": 0.085}, "F": {"c": 0.106, "perpendicular to c": 0.107}}}, "measured": ["Measured on SrF2 (cubic, Fm-3m): Debye temperature 378 K (single crystal).", "Measured on SrF2 (Fm-3m): Debye temperature 380 K.", "Measured on SrF2 (fluorite, Fm-3m): Debye temperature 374.7 K (298 K, from elastic constants, Hill average of single-crystal constants, ultrasonic pulse).", "Measured on SrF2 (Fm-3m): heat capacity 69.9 J/(mol K) (295 K).", "Measured on SrF2 (Fm-3m): heat capacity 69.9 J/(mol K), or 23.3 J/(K·mol of atoms) (295 K).", "Measured on SrF2 (fluorite, Fm-3m): highest zone-centre phonon 383 cm⁻¹ (300 K).", "Measured on SrF2 (Fm-3m): standard entropy 82.13 J/(mol K), or 27.38 J/(K·mol of atoms) (298 K).", "Measured on SrF2 (Fm-3m): standard entropy 82.1 J/(mol K) (298 K).", "Measured on SrF2 (fluorite, Fm-3m): zone-centre LO phonon 366 cm⁻¹.", "Measured on SrF2 (Fm-3m): zone-centre LO phonon 383 cm⁻¹ (300 K).", "Measured on SrF2 (fluorite, Fm-3m): zone-centre LO phonon 391 cm⁻¹ (single crystal, infrared)."], "structure": {"cell": {"a": 6.384, "c": 3.709}, "sites": [["Sr", "1a", 0, 0, 0], ["Sr", "2d", "1/3", "2/3", 0.5], ["F", "3f", 0.4131, 0, 0], ["F", "3g", 0.7432, 0, 0.5]], "relaxed_in": "r²SCAN", "starting_structure": "a calculated one from the Open Quantum Materials Database"}, "ground_state": {"method": "r²SCAN", "program": "dft", "energy_above_hull_meV_per_atom": 33, "magnetic_order": "none"}, "notes_on_the_results": {"notes": ["The zone's boundary is listed only where a wave doubles the cell. The softest mode there has 94% of its kinetic energy on Sr, and moves the atoms mostly along c. Sr moves furthest.", "The spectrum has no gap wider than 6 cm⁻¹.", "The remaining notes are on the crystal's structure and ground state.", "The crystal lies 33 meV per atom above another structure of this formula, a measured one (COD 9009043) in space group Fm-3m."]}, "run_times": {"this_property": ["r²SCAN single point, 29 runs: from 7 s (9 atoms, 96 k-points) to 18 s (18 atoms, 48 k-points) on 4 vCPUs (Intel Xeon), summing to 6.2 min.", "r²SCAN single point, 11 runs (36 atoms, 24 k-points): 14 to 27 s each on 16 vCPUs (Intel Xeon), summing to 4.1 min.", "r²SCAN DFPT permittivity and Born charges with their ground state (9 atoms, 96 k-points, further k-points of its own for the field's response): 13 s on 4 vCPUs (Intel Xeon).", "phonopy, phonon spectrum and thermal properties from given force constants (9 atoms): 2 s on 4 vCPUs (Intel Xeon).", "phonopy, phonon density of states from given force constants (9 atoms): 1 s on 4 vCPUs (Intel Xeon).", "phonopy, phonon dispersion from given force constants (9 atoms): 1 s on 4 vCPUs (Intel Xeon).", "Together these used 91 vCPU-minutes."]}}